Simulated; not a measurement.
{"formula": "La3Nb2N5Se2", "space_group": "I4/mmm", "property": "band gap under pressure", "method": {"name": "r²SCAN, from cells of slightly less and more volume with the shape and atoms relaxed, at 0 K", "program": "dft", "known_error": "In our tests of r²SCAN on nine mostly stiff crystals without moments, the gap's dE/d ln V was on average 1.0 eV from the measured one and its dE/dP 7 meV per GPa, though a soft crystal's error per GPa can be many times that."}, "caution": "Some of these results are doubtful; see the notes after them.", "values": {"gap_slope_with_pressure_meV_per_GPa": -15.6, "gap_slope_with_log_volume_eV": 1.77, "least_direct_gap_slope_with_log_volume_eV": 1.77, "hydrostatic_bulk_modulus_GPa": 114}, "structure": {"cell": {"a": 4.118, "c": 24.051}, "sites": [["La", "2a", 0, 0, 0], ["La", "4e", 0, 0, 0.1608], ["Nb", "4e", 0, 0, 0.419], ["N", "2b", 0, 0, 0.5], ["N", "8g", 0, 0.5, 0.0891], ["Se", "4e", 0, 0, 0.2979]], "relaxed_in": "r²SCAN", "starting_structure": "a calculated one from the Alexandria database"}, "ground_state": {"method": "r²SCAN", "program": "dft", "energy_above_hull_meV_per_atom": 0, "band_gap_eV": 0.1, "magnetic_order": "none"}, "notes_on_the_results": {"notes": ["With 1% less and more volume (steps of 0.01 in ln V), and the shape and atoms relaxed, the pressure changes by +1.20 and −1.07 GPa, which is a bulk modulus of 114 GPa. Each 1% of volume changes a by 0.19% and c by 0.62%.", "The r²SCAN gap changes by −19 meV when squeezed and by +17 meV when stretched, so dE/d ln V is 1.77 eV and dE/dP is −15.6 meV per GPa.", "The gap stays direct, so the least direct gap has nearly the same slope.", "Its elastic constants didn't settle whether the structure is mechanically stable, and these results are for it with its symmetry kept.", "The remaining notes are on the crystal's structure and ground state.", "In r²SCAN, a gap as narrow as this crystal's is often half the real one, or less."]}, "run_times": {"this_property": ["r²SCAN relaxation in a fixed cell, 7 runs (12 atoms, 576 k-points): from 6 s (1 step) to 24 s (6 steps) on 16 vCPUs (AMD EPYC), summing to 1.7 min.", "r²SCAN single point with band energies, 3 runs (12 atoms): from 9 s (128 k-points, bands at 91 k-points) to 13 s (256 k-points, bands at 106 k-points) on 16 vCPUs (AMD EPYC), summing to 32 s.", "Together these used 36 vCPU-minutes."]}}